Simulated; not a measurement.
{"series": "Guests making the same hops into vacancies of amorphous Zr₆₁Ni₃₉, in which only the guest changes", "guest": "Al", "host": "amorphous Zr₆₁Ni₃₉", "what": "One Al atom on a site of Ni or Zr, hopping into a vacancy of that site's element beside it. A real glass needn't diffuse by vacancies, which can close up, above all when it's warm.", "method": "Plane-wave PAW DFT in our DFT code, in neutral cells at the host's own lattice, with a Gaussian smearing of 0.1 eV and no vibrational terms. r²SCAN relaxed the atoms to about 0.025 eV/Å, and ran climbing-image elastic bands to 0.06, at the one k-point (¼, ¼, ¼) and without the program's default test that a top has only one unstable direction. Its energies are single points with a search for lower electronic states, on a shifted 2×2×2 mesh, with a smooth cutoff centred on 510 eV, and are extrapolated to no smearing. PBEsol and RPBE have the same structures, scaled to the host's volume in that functional, with no relaxation or search of their own, so a very low barrier can come out negative. They start from r²SCAN's state, or for a foreign guest from V to Ni afresh, with a moment on it.", "search": "The learned potential PET-MAD-S 1.6 tried 24 random vacancies, each with up to three of its nearest like atoms. 14 stayed open at both ends of a hop with a barrier, and each took its easiest such hop. r²SCAN ran 12 of them for the host's own atom, and these are among those that it confirmed. So they aren't a fair sample of all its sites, and probably favour that atom over a guest. A guest starts from that atom's band. The potential also relaxed three bowed paths for it, and r²SCAN ran the lowest that went another way, if that was about as low. Other neighbours' hops, and the vacancy's way back round the guest, weren't tried.", "definitions": "The substitution energy is that of exchanging a host atom for the guest, with both elements as reservoirs. It and the binding count from any lower state to which the host relaxed once its atom was put back (host_settled_by_eV). A vacancy's formation energy is against its own element too. The binding is positive where the guest makes the vacancy cheaper to form. The barrier is the path's top over its start. The activation over the host's own atom is the guest's barrier, less that atom's on the same hop and less the binding. An element's reference is its crystal, relaxed in each functional: face-centred cubic Al; face-centred cubic Ni (μB an atom: 0.7 in r²SCAN, 0.6 in PBEsol, 0.7 in RPBE); hexagonal close-packed Zr. A rate is (kT/h) exp(−barrier/kT), with that prefactor assumed, for a guest that is already at the start. It ignores the hop back, and so is no rate of diffusion. Neighbours lie within 0.45 Å of the sum of the two covalent radii. Charges and volumes are Bader's, and are null where the program warned of unstable basins at or beside the guest, and for Be, whose charges proved erratic. Moments are Hirshfeld's, and in a host that is otherwise no magnet a small one on the cell alone may be an artefact. atoms_near lists those within 3.6 Å of the guest, by their x, y and z from it in Å. band is at the one k-point, and gives each image's distance of the guest from its start in Å, and its energy in eV. Of the other bands, an unfinished one was usually stopped as too high, so its top is no saddle, and one to no well ends under 0.05 eV below its top. band's_warnings are the program's own codes. estimated_change_at_a_relaxed_volume_eV comes from the pressures and the bulk modulus, and isn't included in any value.", "lab_check": "This missed its check. In 14 cases in glasses of metals alone, changes between guests in the main method's mean activation over the host's own atom were set against those in measured activation energies of diffusion (Hahn et al., 1987; Dörner and Mehrer, 1991; Sharma et al., 1994; Faupel et al., 2003). They were off by a mean of 0.28 eV, or 99% of their measured size, and 3 of the 6 over 0.3 eV had the right sign. No barrier, binding, substitution energy or vacancy's energy was checked by itself.", "known_errors": "Sites differ, and one guest's barriers in one host scatter by a median 60% of their mean. A missed path leaves a barrier too high. Twice as many bowed paths from another seed moved 48 barriers by a mean of 0.000 eV (0.0% of their mean size). Going from the one k-point to the mesh moved 1309 barriers of voids and vacancies by a mean of 0.05 eV (5% of their mean size), and a 3×3×3 mesh then moved 16 voids' barriers by a mean of 0.02 eV (1% of their mean size). VASP's r²SCAN, on the same structures, differed from 23 barriers by a mean of 0.005 eV (0.5% of their mean size). The test of a top's order left 13 voids' barriers unchanged, 12 of them in metallic glasses. Three more, in trial cells of nitrides, gave no comparison, as the repeat found a lower start. No larger cell was tried.", "the_host": {"cells": "3 periodic cells with no surface, chosen from four or five for a low energy and no strong Bragg peak, though so small a cell can be partly ordered or demixed. Learned potentials quenched them from the melt (NEP89, under 1 GPa, at about 1 and 2 K/ps). The learned PET-MAD-S 1.6 annealed each briefly and kept whichever of 530 or more local disturbances, swaps of unlike atoms among them, lowered it, and r²SCAN relaxed it to about zero stress. Such a glass can still settle further, and a deposited film can be more porous, less pure or crystalline.", "atoms_in_a_cell": {"Ni": 39, "Zr": 61}, "in_r²SCAN_without_spin": {"density_g_cm3": 7.21, "one_cell's_rough_bulk_modulus_GPa": 120, "states_at_the_Fermi_level_per_eV_and_atom": 0.94}}, "over_the_hops": {"on_Ni_sites": {"substitution_energy_eV": {"count": 2, "mean": {"r²SCAN": -0.13, "PBEsol": 0.06, "RPBE": -0.01}, "r²SCAN's_range": [-0.16, -0.11], "r²SCAN's_standard_error": 0.02, "methods'_agreement_beyond_0.05_eV": {"on_each_member's_sign": {"agree": 0, "disagree": 1, "too_close_to_tell": 1}, "on_each_pair's_order": {"agree": 0, "disagree": 0, "too_close_to_tell": 1}}}, "binding_to_the_vacancy_eV": {"count": 2, "mean": {"r²SCAN": -0.16, "PBEsol": -0.13, "RPBE": -0.08}, "r²SCAN's_range": [-0.25, -0.06], "r²SCAN's_standard_error": 0.1, "methods'_agreement_beyond_0.05_eV": {"on_each_member's_sign": {"agree": 1, "disagree": 0, "too_close_to_tell": 1}, "on_each_pair's_order": {"agree": 1, "disagree": 0}}}, "barrier_eV": {"count": 2, "mean": {"r²SCAN": 0.16, "PBEsol": 0.17, "RPBE": 0.16}, "r²SCAN's_range": [0.09, 0.22], "r²SCAN's_standard_error": 0.07, "methods'_agreement_beyond_0.05_eV": {"on_each_member's_sign": {"agree": 2, "disagree": 0}, "on_each_pair's_order": {"agree": 1, "disagree": 0}}}, "activation_over_the_host's_own_atom_eV": {"count": 2, "mean": {"r²SCAN": 0.03, "PBEsol": 0.04, "RPBE": 0.05}, "r²SCAN's_range": [-0.04, 0.1], "r²SCAN's_standard_error": 0.07, "methods'_agreement_beyond_0.05_eV": {"on_each_member's_sign": {"agree": 1, "disagree": 0, "too_close_to_tell": 1}, "on_each_pair's_order": {"agree": 1, "disagree": 0}}}}, "on_Zr_sites": {"substitution_energy_eV": {"count": 2, "mean": {"r²SCAN": -0.62, "PBEsol": -0.47, "RPBE": -0.5}, "r²SCAN's_range": [-0.79, -0.45], "r²SCAN's_standard_error": 0.17, "methods'_agreement_beyond_0.05_eV": {"on_each_member's_sign": {"agree": 2, "disagree": 0}, "on_each_pair's_order": {"agree": 1, "disagree": 0}}}, "binding_to_the_vacancy_eV": {"count": 1, "mean": {"r²SCAN": 0.11, "PBEsol": 0.01, "RPBE": 0.03}, "methods'_agreement_beyond_0.05_eV": {"on_each_member's_sign": {"agree": 0, "disagree": 0, "too_close_to_tell": 1}}}, "barrier_eV": {"count": 2, "mean": {"r²SCAN": 1.29, "PBEsol": 1.29, "RPBE": 1.09}, "r²SCAN's_range": [0.86, 1.72], "r²SCAN's_standard_error": 0.43, "methods'_agreement_beyond_0.05_eV": {"on_each_member's_sign": {"agree": 2, "disagree": 0}, "on_each_pair's_order": {"agree": 1, "disagree": 0}}}, "activation_over_the_host's_own_atom_eV": {"count": 1, "mean": {"r²SCAN": 0.61, "PBEsol": 0.63, "RPBE": 0.49}, "methods'_agreement_beyond_0.05_eV": {"on_each_member's_sign": {"agree": 1, "disagree": 0}}}}}, "hops": [{"hop": 1, "cell": 1, "between_sites_of": "Zr", "barrier_eV": {"r²SCAN": 0.86, "PBEsol": 0.83, "RPBE": 0.72}, "end_over_start_eV": {"r²SCAN": -0.39, "PBEsol": -0.42, "RPBE": -0.29}, "substitution_energy_eV": {"r²SCAN": -0.79, "PBEsol": -0.7, "RPBE": -0.67}, "binding_to_the_vacancy_eV": {"r²SCAN": 0.11, "PBEsol": 0.01, "RPBE": 0.03}, "activation_over_the_host's_own_atom_eV": {"r²SCAN": 0.61, "PBEsol": 0.63, "RPBE": 0.49}, "barrier_of_the_host's_own_atom_eV": {"r²SCAN": 0.14, "PBEsol": 0.19, "RPBE": 0.21}, "vacancy's_formation_energy_with_no_guest_eV": {"r²SCAN": 3.42, "PBEsol": 3.39, "RPBE": 3.04}, "log10_of_the_hop's_rate_per_s": {"100 °C": {"r²SCAN": 1.3, "PBEsol": 1.6, "RPBE": 3.1, "spread": 1.8}, "400 °C": {"r²SCAN": 6.7, "PBEsol": 6.9, "RPBE": 7.7, "spread": 1.0}}, "in_r²SCAN": {"with_no_vacancy": {"distance_from_the_site_Å": 0.2, "neighbours": {"Ni": {"count": 3, "shortest_Å": 2.47, "mean_Å": 2.57}, "Zr": {"count": 9, "shortest_Å": 3.02, "mean_Å": 3.15}}, "charge_e": null, "moment_μB": 0.0}, "at_the_start": {"neighbours": {"Ni": {"count": 3, "shortest_Å": 2.47, "mean_Å": 2.56}, "Zr": {"count": 8, "shortest_Å": 3.04, "mean_Å": 3.13}}, "charge_e": null, "moment_μB": 0.0, "cell's_moment_μB": 0.4}, "at_the_top": {"neighbours": {"Ni": {"count": 3, "shortest_Å": 2.41, "mean_Å": 2.65}, "Zr": {"count": 4, "shortest_Å": 2.86, "mean_Å": 2.92}}, "charge_e": 0.23, "volume_Å³": 19.7, "moment_μB": 0.0, "atoms_near": "Ni 0.41 -0.03 2.38; Ni -1.30 0.44 -2.27; Zr -1.13 -2.26 -1.33; Zr 1.02 1.82 -1.96; Ni 1.53 -2.43 0.35; Zr 1.31 2.38 1.21; Zr -0.74 -2.45 1.54"}, "moving_most_across_the_top": "the guest", "at_the_end": {"neighbours": {"Ni": {"count": 5, "shortest_Å": 2.54, "mean_Å": 2.63}, "Zr": {"count": 6, "shortest_Å": 3.13, "mean_Å": 3.21}}, "charge_e": 0.69, "volume_Å³": 15.1, "moment_μB": 0.0}, "jump_Å": 3.04, "neighbours_left_behind": 7, "other_atoms_that_moved_over_1_Å": [], "band": [[0.0, 0.0], [0.1, 0.13], [0.4, 0.47], [1.4, 0.93], [2.5, 0.17], [3.0, -0.28], [3.0, -0.34]], "moved_with_spin": false, "rise_in_the_cell's_pressure_from_start_to_top_GPa": 0.14, "estimated_change_at_a_relaxed_volume_eV": {"barrier": 0.01}}}, {"hop": 2, "cell": 1, "between_sites_of": "Ni", "doubts": ["Some of these results are doubtful; see the notes after them."], "barrier_eV": {"r²SCAN": 0.09, "PBEsol": 0.14, "RPBE": 0.14}, "end_over_start_eV": {"r²SCAN": -0.46, "PBEsol": -0.39, "RPBE": -0.37}, "substitution_energy_eV": {"r²SCAN": -0.16, "PBEsol": 0.11, "RPBE": 0.02}, "binding_to_the_vacancy_eV": {"r²SCAN": -0.06, "PBEsol": -0.03, "RPBE": 0.02}, "activation_over_the_host's_own_atom_eV": {"r²SCAN": -0.04, "PBEsol": -0.02, "RPBE": 0.0}, "barrier_of_the_host's_own_atom_eV": {"r²SCAN": 0.19, "PBEsol": 0.18, "RPBE": 0.12}, "vacancy's_formation_energy_with_no_guest_eV": {"r²SCAN": 1.57, "PBEsol": 1.57, "RPBE": 1.56}, "log10_of_the_hop's_rate_per_s": {"100 °C": {"r²SCAN": 11.6, "PBEsol": 11.0, "RPBE": 11.0, "spread": 0.6}, "400 °C": {"r²SCAN": 12.4, "PBEsol": 12.1, "RPBE": 12.1, "spread": 0.3}}, "in_r²SCAN": {"with_no_vacancy": {"distance_from_the_site_Å": 0.1, "neighbours": {"Ni": {"count": 3, "shortest_Å": 2.39, "mean_Å": 2.43}, "Zr": {"count": 8, "shortest_Å": 2.83, "mean_Å": 3.03}}, "charge_e": 0.33, "volume_Å³": 14.3, "moment_μB": 0.0}, "at_the_start": {"neighbours": {"Ni": {"count": 2, "shortest_Å": 2.41, "mean_Å": 2.43}, "Zr": {"count": 7, "shortest_Å": 2.82, "mean_Å": 2.94}}, "charge_e": -0.17, "volume_Å³": 17.6, "moment_μB": 0.0}, "at_the_top": {"neighbours": {"Ni": {"count": 2, "shortest_Å": 2.41, "mean_Å": 2.47}, "Zr": {"count": 8, "shortest_Å": 2.73, "mean_Å": 3.0}}, "charge_e": -0.06, "volume_Å³": 17.3, "moment_μB": 0.0, "atoms_near": "Ni -2.05 0.53 1.16; Ni -0.68 1.21 -2.11; Zr 1.90 -1.95 0.21; Zr -0.84 2.64 0.16; Zr 2.26 1.66 -0.82; Zr -0.98 -1.83 2.09; Zr -2.75 -0.86 -0.80; Zr -0.39 -2.68 -1.36; Zr -0.14 1.02 3.14; Zr 1.04 -0.36 -3.15"}, "moving_most_across_the_top": "the guest", "at_the_end": {"neighbours": {"Ni": {"count": 2, "shortest_Å": 2.36, "mean_Å": 2.52}, "Zr": {"count": 8, "shortest_Å": 2.76, "mean_Å": 2.94}}, "charge_e": null, "moment_μB": 0.0}, "jump_Å": 2.11, "neighbours_left_behind": 3, "other_atoms_that_moved_over_1_Å": ["Zr 1.2"], "band": [[0.0, 0.0], [0.2, 0.05], [0.4, 0.16], [0.7, 0.2], [1.0, 0.18], [1.4, 0.16], [1.9, -0.01], [2.0, -0.29], [2.1, -0.4]], "moved_with_spin": false, "rise_in_the_cell's_pressure_from_start_to_top_GPa": 0.1, "estimated_change_at_a_relaxed_volume_eV": {"barrier": 0.0}}, "notes_on_the_results": {"doubts": ["At the start, a host atom lies over 1 Å from its place in the hop of the host's own atom."]}}, {"hop": 3, "cell": 2, "between_sites_of": "Ni", "barrier_eV": {"r²SCAN": 0.22, "PBEsol": 0.21, "RPBE": 0.19}, "end_over_start_eV": {"r²SCAN": 0.04, "PBEsol": 0.0, "RPBE": 0.02}, "substitution_energy_eV": {"r²SCAN": -0.11, "PBEsol": 0.01, "RPBE": -0.04}, "binding_to_the_vacancy_eV": {"r²SCAN": -0.25, "PBEsol": -0.23, "RPBE": -0.18}, "activation_over_the_host's_own_atom_eV": {"r²SCAN": 0.1, "PBEsol": 0.1, "RPBE": 0.09}, "barrier_of_the_host's_own_atom_eV": {"r²SCAN": 0.38, "PBEsol": 0.34, "RPBE": 0.27}, "vacancy's_formation_energy_with_no_guest_eV": {"r²SCAN": 1.36, "PBEsol": 1.5, "RPBE": 1.47}, "log10_of_the_hop's_rate_per_s": {"100 °C": {"r²SCAN": 9.9, "PBEsol": 10.0, "RPBE": 10.3, "spread": 0.4}, "400 °C": {"r²SCAN": 11.5, "PBEsol": 11.6, "RPBE": 11.7, "spread": 0.2}}, "in_r²SCAN": {"with_no_vacancy": {"distance_from_the_site_Å": 0.1, "neighbours": {"Ni": {"count": 2, "shortest_Å": 2.6, "mean_Å": 2.7}, "Zr": {"count": 8, "shortest_Å": 2.8, "mean_Å": 2.92}}, "charge_e": -0.69, "volume_Å³": 19.1, "moment_μB": 0.0}, "at_the_start": {"neighbours": {"Ni": {"count": 2, "shortest_Å": 2.67, "mean_Å": 2.72}, "Zr": {"count": 8, "shortest_Å": 2.76, "mean_Å": 2.94}}, "charge_e": null, "moment_μB": 0.0}, "at_the_top": {"neighbours": {"Zr": {"count": 8, "shortest_Å": 2.77, "mean_Å": 2.92}}, "charge_e": null, "moment_μB": 0.0}, "moving_most_across_the_top": "the guest", "at_the_end": {"neighbours": {"Ni": {"count": 1, "shortest_Å": 2.63, "mean_Å": 2.63}, "Zr": {"count": 8, "shortest_Å": 2.8, "mean_Å": 2.97}}, "charge_e": -0.89, "volume_Å³": 23.3, "moment_μB": 0.0}, "jump_Å": 2.63, "neighbours_left_behind": 6, "other_atoms_that_moved_over_1_Å": [], "band": [[0.0, 0.0], [0.3, 0.1], [0.8, 0.2], [1.3, 0.17], [1.6, 0.16], [2.0, 0.07], [2.4, 0.07], [2.6, 0.06]], "moved_with_spin": false, "rise_in_the_cell's_pressure_from_start_to_top_GPa": 0.0, "estimated_change_at_a_relaxed_volume_eV": {"barrier": 0.0}}}, {"hop": 4, "cell": 3, "between_sites_of": "Zr", "no_binding": "Beside the vacancy the guest led to an arrangement that is lower for the host's own atom too, and that gain would count as binding.", "doubts": ["Some of these results are doubtful; see the notes after them."], "barrier_eV": {"r²SCAN": 1.72, "PBEsol": 1.74, "RPBE": 1.46}, "end_over_start_eV": {"r²SCAN": 0.16, "PBEsol": 0.11, "RPBE": 0.1}, "substitution_energy_eV": {"r²SCAN": -0.45, "PBEsol": -0.24, "RPBE": -0.34}, "barrier_of_the_host's_own_atom_eV": {"r²SCAN": 0.6, "PBEsol": 0.61, "RPBE": 0.62}, "log10_of_the_hop's_rate_per_s": {"100 °C": {"r²SCAN": -10.3, "PBEsol": -10.7, "RPBE": -6.8, "spread": 3.9}, "400 °C": {"r²SCAN": 0.3, "PBEsol": 0.1, "RPBE": 2.2, "spread": 2.1}}, "in_r²SCAN": {"with_no_vacancy": {"distance_from_the_site_Å": 0.1, "neighbours": {"Ni": {"count": 5, "shortest_Å": 2.47, "mean_Å": 2.59}, "Zr": {"count": 6, "shortest_Å": 3.08, "mean_Å": 3.14}}, "charge_e": 0.96, "volume_Å³": 12.3, "moment_μB": 0.0}, "at_the_start": {"neighbours": {"Ni": {"count": 6, "shortest_Å": 2.43, "mean_Å": 2.48}, "Zr": {"count": 6, "shortest_Å": 2.93, "mean_Å": 3.14}}, "charge_e": null, "moment_μB": 0.0}, "at_the_top": {"neighbours": {"Ni": {"count": 3, "shortest_Å": 2.33, "mean_Å": 2.37}, "Zr": {"count": 5, "shortest_Å": 2.87, "mean_Å": 3.04}}, "charge_e": 1.22, "volume_Å³": 11.6, "moment_μB": 0.0, "atoms_near": "Ni -0.22 1.11 -2.04; Ni 1.85 -0.46 1.36; Ni -2.15 -0.93 0.69; Zr -2.50 1.27 -0.58; Zr -0.37 -0.84 2.72; Zr 2.51 0.60 -1.37; Ni -0.80 2.40 1.89; Zr 0.92 -2.99 0.79; Zr 0.06 3.25 -0.68; Zr 2.68 1.95 1.35"}, "moving_most_across_the_top": "the guest", "at_the_end": {"neighbours": {"Ni": {"count": 5, "shortest_Å": 2.39, "mean_Å": 2.58}, "Zr": {"count": 6, "shortest_Å": 2.89, "mean_Å": 3.0}}, "charge_e": 0.81, "volume_Å³": 12.1, "moment_μB": 0.0}, "jump_Å": 3.55, "neighbours_left_behind": 8, "other_atoms_that_moved_over_1_Å": ["Zr 3.0", "Ni 2.2", "Zr 1.3", "Ni 1.2", "Ni 1.0"], "band": [[0.0, 0.0], [0.3, 0.08], [0.7, 0.71], [2.5, 1.67], [3.5, 1.38], [3.7, 1.15], [3.8, 0.29], [3.5, 0.08]], "moved_with_spin": false, "rise_in_the_cell's_pressure_from_start_to_top_GPa": 0.74, "estimated_change_at_a_relaxed_volume_eV": {"barrier": 0.1}}, "notes_on_the_results": {"doubts": ["At the start, a host atom lies over 1 Å from its place in the hop of the host's own atom.", "At the end, a host atom lies over 1 Å from its place in the hop of the host's own atom."]}}], "run_times": ["r²SCAN relaxations and elastic bands in our DFT code, for a hop into a vacancy, 8 runs (99 atoms): 30 to 71 s each on one H200.", "searches for lower electronic states, and single points in r²SCAN, PBEsol and RPBE, in our DFT code, 13 runs (99 to 100 atoms): 46 to 172 s each on one H200.", "a search for paths on the learned potential PET-MAD-S 1.6, 4 runs (99 atoms): 120 to 489 s each on 4 vCPUs (AMD EPYC, Intel Xeon).", "r²SCAN relaxations in our DFT code, of a guest on the host's site, 4 runs (100 atoms): 13 to 20 s each on one H200.", "r²SCAN relaxation of an element's crystal in our DFT code, 3 runs (1 to 2 atoms): 6 to 12 s each on 8 vCPUs (AMD EPYC).", "PBEsol relaxation of an element's crystal in our DFT code, 3 runs (1 to 2 atoms): 5 to 8 s each on 8 vCPUs (AMD EPYC).", "RPBE relaxation of an element's crystal in our DFT code, 3 runs (1 to 2 atoms): 6 to 9 s each on 8 vCPUs (AMD EPYC).", "searches for lower electronic states, and single points in r²SCAN, PBEsol and RPBE, in our DFT code, 2 runs (100 atoms): 48 to 51 s each on one H100."]}